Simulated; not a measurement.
{"formula": "Sc6RhSb2", "space_group": "P-62m", "property": "orbital make-up of the electronic states", "method": {"name": "r²SCAN, with Löwdin's projections of the states", "program": "our DFT code", "known_error": "In our tests on 61 crystals, our DFT code and VASP agreed within 0.05 eV on a centre and 1 point on a share nine times in ten, but another choice of orbitals often changes a share by 10 to 60% of itself, and typically moves a centre by 0.1 eV, or by 0.3 for an early metal's d and 0.7 for a metal's p."}, "notes": ["Our DFT code projects the states on free atoms' orbitals, made orthogonal by Löwdin's method, and our own script averages over energy, so counts and shares are approximate.", "A shell's centre is the mean energy of the middle 80% of its filled states, over all its element's atoms, and its marks are the means around their 10% and 90% points. Its count includes its share of the bonds, so a formally empty shell has one too.", "Energies are from the Fermi level, and states are counted down to −12 eV, or −17 for Sc 3d, Sb 5s and Sb 5p. A shell may have gaps between its marks, so its centre is a mean and needn't be a level. Weight in a distant band can pull a mark far out, and the centre too.", "Densities of states are of both spins, and are converged to about 5%, except beside narrow peaks and in dips. Those at the Fermi level are averaged over about 0.1 eV, so beside a steep edge they take in its tail.", "The rest of the states lies in shells that aren't named, such as most elements' outer s, or in no orbital, as between the atoms. Most metals' empty p shells aren't projected on, so their neighbours' counts and shares take in part of that weight.", "The d shell of Sc is wide enough to take in part of the neighbours' states, so its weight in the filled states and at the Fermi level can be too high.", "These states are calculated without spin–orbit coupling, which would split Sb 5p."], "caution": "The crystal's structure or ground state is in some doubt; see the notes after the results.", "structure": {"cell": {"a": 7.707, "c": 3.911}, "sites": [["Sc", "3f", 0.3971, 0, 0], ["Sc", "3g", 0.7603, 0, 0.5], ["Rh", "1a", 0, 0, 0], ["Sb", "2d", "1/3", "2/3", 0.5]], "relaxed_in": "r²SCAN", "starting_structure": "a calculated one from the Alexandria database"}, "values": {"filled_shells": {"Sc 3d": {"electrons_per_atom": 1.8, "centre_eV": -1.73, "lower_mark_eV": -4.3, "upper_mark_eV": -0.3}, "Rh 4d": {"electrons_per_atom": 8.4, "centre_eV": -2.92, "lower_mark_eV": -3.5, "upper_mark_eV": -2.3}, "Sb 5s": {"electrons_per_atom": 1.6, "centre_eV": -10.13, "lower_mark_eV": -10.7, "upper_mark_eV": -8.1}, "Sb 5p": {"electrons_per_atom": 4.1, "centre_eV": -3.4, "lower_mark_eV": -4.8, "upper_mark_eV": -1.6}}, "states_at_the_fermi_level_per_eV_per_atom": 0.57, "mean_states_per_eV_per_atom_in_ranges_from_the_fermi_level": {"−1.5 to 0 eV": 0.68, "−0.3 to 0 eV": 0.56, "0 to 0.3 eV": 0.97, "0 to 1.5 eV": 1.03}, "shares_at_the_fermi_level_percent": {"Sc 3d": 81, "Rh 4d": 4, "Sb 5p": 2, "the rest": 13}, "states_at_the_fermi_level_per_eV_per_atom_of_its_element": {"Sc 3d": 0.68, "Rh 4d": 0.19, "Sb 5s": 0.009, "Sb 5p": 0.06}}, "ground_state": {"method": "r²SCAN", "program": "our DFT code", "energy_above_hull_meV_per_atom": 13, "magnetic_order": "ferromagnetic"}, "notes_on_the_results": {"notes": ["Within 1.5 eV of the Fermi level the density of states, per eV and atom and averaged over about 0.1 eV, is highest (1.40) at the upper end of that range. Within 1.5 eV of the Fermi level it is lowest (0.40) at the lower end of that range.", "The remaining notes are on the crystal's structure and ground state.", "DFT often gives a metal weak moments that the real one lacks, so this one's may not be real."]}, "run_times": {"this_property": ["Our DFT code, r²SCAN single point with density of states (9 atoms, 324 k-points, 1,700-point k-mesh for the density of states, spin-polarised): 59 s on 16 vCPUs (AMD EPYC)."]}}